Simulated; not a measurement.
{"series": "Capture at the levels of Ni_Ge in germanium", "what_changes": "the charge", "about": "These values are gathered from the members' own records, and the series may have further members that aren't given here. A pair of members is compared in the methods that have both. The methods disagree on it if two put it in opposite orders, each by more than any stated margin, and it's otherwise too close to tell if one is within that margin. Signs are counted likewise. A percentage is null where the mean size is within the margin. Agreement between methods doesn't show that they're right.", "quantities": [{"quantity": "the level above the valence band, in eV", "methods_and_checks": ["DFT, in supercells of 120 to 224 sites, with the screened hybrid HSE06, r²SCAN with 1/ε∞ of exact exchange (DD-r²SCAN), the middle-range hybrid HISS and plain r²SCAN. Each has its own band edges and its own curves, along the line between the two charges' minima. A small v is a vacancy. HSE06's levels passed their lab check, missing 55 measured ones, mostly in Si, Ge and GaN, by 0.13 eV on average (10% of the gap), while HISS's and r²SCAN's failed it. HSE06's differences within a host missed by 0.14 eV, nearly their own mean size, its only three in oxides were about 0.4 eV too shallow, and no gate oxide or silicon nitride was checked."], "members": [{"member": "(0/-1)", "note": "Its own record has further notes.", "HSE06": 0.12, "DD-r²SCAN": 0.2}, {"member": "(-1/-2)", "note": "Its own record has further notes.", "HSE06": 0.37, "DD-r²SCAN": 0.39, "HISS": 0.4, "r²SCAN": 0.36}]}, {"quantity": "the mean of the two charges' relaxation energies, in eV", "methods_and_checks": ["DFT, in supercells of 120 to 224 sites, with the screened hybrid HSE06, r²SCAN with 1/ε∞ of exact exchange (DD-r²SCAN), the middle-range hybrid HISS and plain r²SCAN. Each has its own band edges and its own curves, along the line between the two charges' minima. A small v is a vacancy. These missed their lab check: 20 in HSE06, mostly in GaN, were too large by 0.17 eV on average (53% of their mean), as an offset and not a factor, though changes within a host were good to 28%."], "members": [{"member": "(0/-1)", "note": "Its own record has further notes. HSE06's, DD-r²SCAN's, HISS's and r²SCAN's rest on an extended curve. In DD-r²SCAN Ni_Ge(-1) changes its electronic state on the way to the conduction band, probably as its remaining hole hops to the carrier's atom."}, {"member": "(-1/-2)", "note": "Its own record has further notes."}]}, {"quantity": "the classical barrier to capturing an electron, in eV, where the level is in the gap and the curves give one under 2.5", "methods_and_checks": ["DFT, in supercells of 120 to 224 sites, with the screened hybrid HSE06, r²SCAN with 1/ε∞ of exact exchange (DD-r²SCAN), the middle-range hybrid HISS and plain r²SCAN. Each has its own band edges and its own curves, along the line between the two charges' minima. A small v is a vacancy. These missed their lab check: half of 16 in HSE06 were 0.12 to 2.3 eV where the measured activation energy is under 0.09, so a high one doesn't show that the real capture is slow."], "members": [{"member": "(0/-1)", "note": "Its own record has further notes. HSE06's is 0.6 to 2.2, by where the extension begins. DD-r²SCAN's rests on an extended curve. In HSE06 the range of the electron's barrier includes an extension from a point at which two orbitals seem to mix, which tends to be too high. In DD-r²SCAN Ni_Ge(-1) changes its electronic state on the way to the conduction band, probably as its remaining hole hops to the carrier's atom."}, {"member": "(-1/-2)", "note": "Its own record has further notes.", "r²SCAN": 0.01}]}, {"quantity": "the classical barrier to capturing a hole, in eV, where the level is in the gap and the curves give one under 2.5", "methods_and_checks": ["DFT, in supercells of 120 to 224 sites, with the screened hybrid HSE06, r²SCAN with 1/ε∞ of exact exchange (DD-r²SCAN), the middle-range hybrid HISS and plain r²SCAN. Each has its own band edges and its own curves, along the line between the two charges' minima. A small v is a vacancy. These missed their lab check: half of 16 in HSE06 were 0.12 to 2.3 eV where the measured activation energy is under 0.09, so a high one doesn't show that the real capture is slow."], "members": [{"member": "(0/-1)", "note": "Its own record has further notes. HSE06's, DD-r²SCAN's, HISS's and r²SCAN's rest on an extended curve.", "HSE06": 0.0, "DD-r²SCAN": 0.01, "HISS": 0.0}, {"member": "(-1/-2)", "note": "Its own record has further notes. HSE06's, DD-r²SCAN's and HISS's rest on an extended curve."}]}]}